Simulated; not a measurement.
{"formula": "ZnTeO3", "space_group": "Pbca", "property": "refractive index and optical absorption", "method": {"name": "r²SCAN by independent particles, moved to HSE06's gap, without excitons, local fields, phonons or spin–orbit coupling", "program": "dft", "known_error": "In our tests on 54 crystals with direct gaps over 1.2 eV, it missed the refractive index measured below the gap by 3% on average, while Abbe numbers were about a quarter too high, and absorption near the edge was often only half the measured."}, "notes": ["Local fields, which are strong in a molecule or a molecular ion, would lower the index most along its bonds, and can halve the birefringence. If p, d or f levels of Te form a band edge, spin–orbit coupling mixes them, which can brighten a weak or forbidden transition, though not one that parity forbids, and can shrink the spread between polarisations.", "Coordinates of k are in the reciprocal axes of the conventional cell.", "The remaining notes are on the crystal's structure and ground state.", "The gap in r²SCAN is typically 20 to 30% too narrow, by our tests."], "caution": "The crystal's structure or ground state is in some doubt; see the notes after the results.", "values": {"refractive_index_at_long_wavelengths": 1.99, "electronic_permittivity": 3.96, "refractive_index_at_589_nm": 2.04, "refractive_index_at_589_nm_by_polarisation": {"along a": 2.07, "along b": 2.1, "along c": 1.95}, "birefringence_at_long_wavelengths": 0.14, "birefringence_at_589_nm": 0.153, "abbe_number": 27, "onset_of_direct_absorption_at_1_per_μm_eV": 4.93, "onset_above_band_gap_eV": 0.02, "onset_of_direct_absorption_at_10_per_μm_eV": 5.07, "direct_absorption_at_589_nm_per_μm": 0, "efficiency_of_an_ideal_solar_cell_0.5_μm_thick_by_direct_absorption_percent": 0.0}, "structure": {"cell": {"a": 6.341, "b": 12.32, "c": 7.375}, "sites": [["Zn", "8c", 0.121, 0.0899, 0.11], ["Te", "8c", 0.0903, 0.1433, 0.5619], ["O", "8c", 0.03, 0.59, 0.1567], ["O", "8c", 0.1561, 0.5649, 0.5362], ["O", "8c", 0.1953, 0.2245, 0.9734]], "relaxed_in": "r²SCAN", "starting_structure": "a measured one from the Crystallography Open Database"}, "ground_state": {"method": "r²SCAN", "program": "dft", "energy_above_hull_meV_per_atom": 0, "magnetic_order": "none"}, "notes_on_the_results": {"notes": ["Every transition is moved up by 0.90 eV, which makes the least direct gap 4.92 eV, as in HSE06. That is also its band gap, to within 0.02 eV.", "The transition across r²SCAN's least direct gap, at a point near k = (0.19, 0, 0.44), is weak: its Kane energy 2|p|²/m is 0.57 eV, as a mean over polarisations (0.00 along a, 0.87 along b and 0.83 along c). That is summed over the 2 transitions within about 0.03 eV of the lowest. The first transition at that point whose mean Kane energy is 1 eV or more lies 0.43 eV higher.", "Some polarisation reaches 1 per μm at 4.92 eV, and at 5.02 eV all of them do, a spread of 0.10 eV. By axis, it is first reached at 5.02 eV along a, 4.92 eV along b and 4.92 eV along c.", "Up to 12 eV, the mean ε₂, smoothed, has a peak of 5.2 at 5.9 eV.", "The onsets share the error of HSE06's gap. In our tests on crystals other than halides to which it gave 4 to 6 eV, HSE06 missed 14 measured band gaps by 0.4 eV on average, nearly always too narrow, and 28 edges of absorption by as much, either way.", "The remaining notes are on the crystal's structure and ground state.", "Learned potentials relaxed some other structures of this formula and put them higher, and DFT didn't calculate them, so one may still be lower."]}, "run_times": {"this_property": ["HSE06 single point with band energies (40 atoms, 12 k-points, bands at 3 k-points): 5.3 min on 16 vCPUs (AMD EPYC).", "r²SCAN single point with independent-particle optics, 2 runs (40 atoms, 36 k-points): 25 s (1 k-point for the optics, 70 empty bands) and 6.8 min (122 empty bands) on 16 vCPUs.", "Together these used 3.3 vCPU-hours."]}}